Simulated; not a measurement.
{"formula": "Na2Mn(AsO4)(CO3)", "space_group": "P2_1/m", "property": "refractive index and optical absorption", "method": {"name": "r²SCAN+U by independent particles, moved to HSE06's gap, without excitons, local fields, phonons or spin–orbit coupling", "program": "dft", "known_error": "We have no test on magnets, and in our tests on 54 other crystals with direct gaps over 1.2 eV, it missed the refractive index measured below the gap by 3% on average."}, "notes": ["In a magnet one shift for all transitions is crude, and those within an ion's own shell, which colour many such crystals, are missing.", "The onsets share the error of HSE06's gap. In our tests on 44 magnetic insulators of 3d metals, HSE06 missed the measured gap, mostly an edge of absorption, by 0.7 eV on average, and was usually too wide.", "The remaining notes are on the crystal's structure and ground state.", "In our tests on oxides, the gap in r²SCAN with a U missed measured ones by 0.5 eV on average, and was about as often too wide as too narrow.", "r²SCAN+U can choose the wrong magnetic order, or give one to a crystal that really has none."], "caution": "The crystal's structure or ground state is in some doubt; see the notes after the results.", "values": {"refractive_index_at_long_wavelengths": 1.73, "electronic_permittivity": 2.98, "refractive_index_at_589_nm": 1.83, "refractive_index_at_589_nm_by_polarisation": {"at 11° from a": 1.65, "along b": 1.88, "at 11° from c": 1.94}, "birefringence_at_long_wavelengths": 0.198, "birefringence_at_589_nm": 0.292, "abbe_number": null, "onset_of_direct_absorption_at_1_per_μm_eV": 2.6, "onset_above_band_gap_eV": 0.29, "onset_of_direct_absorption_at_10_per_μm_eV": 2.61, "direct_absorption_at_589_nm_per_μm": 0, "efficiency_of_an_ideal_solar_cell_0.5_μm_thick_by_direct_absorption_percent": 7.7}, "structure": {"cell": {"a": 5.302, "b": 6.618, "c": 9.078, "beta": 90.5}, "sites": [["Na", "4f", 0.2179, 0.0012, 0.2787], ["Mn", "2e", 0.772, 0.25, 0.1494], ["C", "2e", 0.7034, 0.25, 0.4246], ["As", "2e", 0.3017, 0.25, 0.929], ["O", "2e", 0.165, 0.25, 0.0942], ["O", "2e", 0.5032, 0.25, 0.3451], ["O", "2e", 0.624, 0.25, 0.9539], ["O", "2e", 0.7133, 0.25, 0.5617], ["O", "2e", 0.9147, 0.25, 0.3469], ["O", "4f", 0.2216, 0.0474, 0.8269]], "relaxed_in": "r²SCAN+U (U = 1.7 eV on Mn)", "starting_structure": "a calculated one from the Materials Project"}, "ground_state": {"method": "r²SCAN+U", "program": "dft", "energy_above_hull_meV_per_atom": 0, "magnetic_order": "ferromagnetic", "kind_of_order_is_decided_in_this_method": false}, "notes_on_the_results": {"notes": ["Every transition is moved up by 1.28 eV, which makes the least direct gap 2.60 eV, as in HSE06. The band gap in HSE06 is 2.31 eV, and without phonons nothing is absorbed between the two.", "The transition across r²SCAN+U's least direct gap, at Γ, is weak: its Kane energy 2|p|²/m is 0.15 eV, as a mean over polarisations. That is summed over the 2 transitions within about 0.03 eV of the lowest. The first transition at that point whose mean Kane energy is 1 eV or more lies 2.29 eV higher. But absorption is strong just above that gap, so the transition across the least direct gap doesn't describe the edge.", "Some polarisation reaches 1 per μm at 2.60 eV, and at 3.05 eV all of them do, a spread of 0.45 eV. The first polarisation lies along b and the last nearly perpendicular to the bc plane, 90° apart.", "Up to 10 eV, the mean ε₂, smoothed by 0.1 eV, has 5 peaks, of which the lowest in energy and the most prominent are 1.6 at 2.7 eV, 0.89 at 4.2 eV, 0.85 at 5.5 eV and 3.3 at 9.4 eV.", "The mean index rises by 0.3552 from 656 to 486 nm, for an Abbe number of 2.3, which doesn't count, since the crystal absorbs at or near those wavelengths.", "Sunlight (AM1.5G) offers 8.8 mA/cm² above the band gap of 2.31 eV, of which a film 500 nm thick on a mirror, with no reflection at its front, absorbs 4.2 by direct transitions. With only the radiative loss of a perfect absorber with that gap, a film's efficiency would be 7.7%.", "The remaining notes are on the crystal's structure and ground state.", "The magnetic order is undecided, since the lowest states are too close to rank with confidence."]}, "run_times": {"this_property": ["HSE06 single point with band energies (24 atoms, 24 k-points, bands at 8 k-points, spin-polarised): 91 s on 16 vCPUs (Intel Xeon).", "r²SCAN+U single point with independent-particle optics (24 atoms, 120 k-points, 178 bands, k·p interpolation between the k-points, spin-polarised): 1.8 min on 16 vCPUs (Intel Xeon).", "r²SCAN+U single point with independent-particle optics (24 atoms, 120 k-points, 1 k-point for the optics, 41 empty bands, spin-polarised): 97 s on 16 vCPUs (Intel Xeon).", "Together these used 79 vCPU-minutes."]}}